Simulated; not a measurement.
{"formula": "CaMg2Pt2", "space_group": "P4/mbm", "property": "electric field gradients and quadrupole couplings", "method": {"name": "r²SCAN", "program": "dft", "known_error": "These runs use's own PAW data, which differ from the ground state's."}, "notes": ["The gradients are for atoms at rest. Vzz is the tensor's principal value of largest size. A coupling is the size of eQVzz/h, for the isotope's tabulated quadrupole moment Q (Stone, IAEA, INDC(NDS)-0833, 2021).", "Spin–orbit coupling is left out, which can move the gradients at and beside Pt. In our tests it moved some heavy elements' by next to nothing, and Bi's in Bi₂Se₃ by over half.", "We haven't compared a gradient at Pt with measurement, so the known error doesn't cover it."], "caution": "Some of these results are doubtful; see the notes after them.", "values": {"sites": {"Ca": {"Vzz_1e21_V_per_m2": 5.35, "asymmetry": 0.0, "isotope": "43Ca", "quadrupole_coupling_size_MHz": 5.28, "highest_NQR_line_MHz": 1.13}, "Mg": {"Vzz_1e21_V_per_m2": -0.73, "asymmetry": 0.93, "isotope": "25Mg", "quadrupole_coupling_size_MHz": 3.5, "highest_NQR_line_MHz": 0.935}, "Pt": {"Vzz_1e21_V_per_m2": -30.7, "asymmetry": 0.25, "Vzz_axis": "along c (towards a neighbouring Pt)"}}}, "structure": {"cell": {"a": 7.827, "c": 2.962}, "sites": [["Ca", "2a", 0, 0, 0], ["Mg", "4g", 0.1248, 0.6248, 0], ["Pt", "4h", 0.3284, 0.8284, 0.5]], "relaxed_in": "r²SCAN", "starting_structure": "a calculated one from the Alexandria database"}, "ground_state": {"method": "r²SCAN", "program": "dft", "energy_above_hull_meV_per_atom": 76, "magnetic_order": "none"}, "notes_on_the_results": {"notes": ["By Löwdin's projections in the DFT code, Pt's d orbitals hold 9.35 electrons, and dxy + dx²−y² − (dxz + dyz)/2 − dz² is +0.10, with z along the axis of Vzz. These counts move charge from anions to cations, so they compare only between sites with like neighbours, and to about 0.03 electron. A positive imbalance makes Vzz more positive, but uneven p orbitals, which aren't counted, often outweigh it.", "The gradient at Pt is what is left of large parts that cancel.", "At Ca and Mg, a coarser mesh of k-points may change the gradient by up to a quarter, or by 0.04 × 10²¹ V/m² where it is small.", "Where the asymmetry is near 1, Vzz's sign and axis say little."]}, "run_times": {"this_property": ["r²SCAN single point with electric field gradients (10 atoms, 2,176 k-points): 58 s on 4 vCPUs (Intel Xeon).", "r²SCAN single point with electric field gradients on a coarser k-mesh as a check (10 atoms, 960 k-points): 69 s on 4 vCPUs (Intel Xeon).", "r²SCAN single point (10 atoms, 500 k-points): 37 s on 4 vCPUs (Intel Xeon).", "Together these used 11 vCPU-minutes."]}}